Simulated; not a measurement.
{"formula": "HfMoAl", "space_group": "Pnma", "property": "optical response and colour of a metal", "method": {"name": "r²SCAN", "program": "dft", "known_error": "In our tests on 21 metals, its reflectance near 633 nm missed the measured one by 4 percentage points in the median, but by 19 to 28 in copper, TiN and AuAl₂, and in an earlier test by 38 in VN."}, "notes": ["The spectrum is that of independent particles, without local fields or spin–orbit coupling. The free electrons' damping isn't calculated, but taken as 0.1 eV. The transitions between bands are smeared by 0.1 eV, and their lifetimes, which would smooth peaks and dips, are left out.", "A reflectance is a flat surface's at normal incidence, and the colour is that of its mirror reflection in daylight. They and ε are means over polarisations. The film is free-standing and has that mean ε, and the sunlight is AM1.5G. The sphere is far smaller than the wavelength, and a value for a range is a mean over photon energy. The dip is the lowest clear local minimum from 390 to 750 nm, and its place is only rough.", "The lowest plasmon is taken as the first energy at which ε₁ rises through zero with an ε₂ under 2, or under 5 if that zero is sharp. The strongest peak of energy loss can lie far higher. Over 8 eV ε₁ often grazes zero, so the plasmon can be many eV wide, and another zero could have counted. Its energy hasn't been tested against measurement."], "caution": "The crystal's structure or ground state is in some doubt; see the notes after the results.", "values": {"unscreened_plasma_energy_of_free_electrons_eV": 3.56, "least_unscreened_plasma_energy_over_polarisations_eV": 2.69, "polarisation_of_plasmon_and_onset": "along b", "lowest_plasmon_eV": 18.46, "interband_onset_eV": null, "reflectance_percent": {"450 nm": 47, "550 nm": 53, "633 nm": 54, "650 nm": 54}, "permittivity_at_633_nm": {"ε1": 3.9, "ε2": 24}, "dip_in_reflectance": {"wavelength_nm": 420, "reflectance_percent": 46}, "interband_ε2": {"0.5 eV": 54, "0.75 eV": 37, "1 eV": 31, "1.25 eV": 30, "1.5 eV": 26, "2 eV": 23, "3 eV": 16, "5 eV": 9.8}, "colour_CIELAB": {"L*": 78, "a*": 0, "b*": 5, "C*": 5}, "sunlight_absorbed_by_an_opaque_piece_percent": 44, "daylight_through_a_10_nm_film_percent": 22, "width_of_hyperbolic_range_eV": 0.0, "absorption_of_a_small_sphere_in_water_um2_per_um3": {"400 to 700 nm": 13, "700 to 1350 nm": 4.9}, "mean_interband_ε2_from_800_to_2500_nm": 34}, "structure": {"cell": {"a": 7.282, "b": 3.397, "c": 8.563}, "sites": [["Hf", "4c", 0.0575, 0.25, 0.1652], ["Mo", "4c", 0.1169, 0.25, 0.5646], ["Al", "4c", 0.2472, 0.25, 0.8643]], "relaxed_in": "r²SCAN", "starting_structure": "a calculated one from the Open Quantum Materials Database"}, "ground_state": {"method": "r²SCAN", "program": "dft", "energy_above_hull_meV_per_atom": 57, "magnetic_order": "none"}, "notes_on_the_results": {"notes": ["The free electrons' plasma energy is 3.56 eV (2.7 along a, 4.6 along b and 3.1 along c). The plasmon is given for light polarised along b, where the crystal conducts best. That polarisation's ε₁ first rises through zero at 0.93 eV, but with an ε₂ of 26 that is too damped to count as a plasmon. The lowest zero that is sharp, or has little loss, is the plasmon at 18.46 eV.", "For light polarised along b, the ε₂ of the transitions between bands is already over 1 at 0.3 eV, the lowest energy that is looked at, so no onset is given. A clear window, in which it stays under 1 just above the plasmon, is looked for only where the plasmon lies under 5 eV.", "At 633 nm, depending on the polarisation, it reflects 55% along a, 50% along b and 57% along c, a contrast of 7 points.", "The absorption of a small sphere of it in water has no strong, clear peak between 0.5 and 5 eV, but rises to 54 μm² per μm³ by 5 eV. The sphere's plasmon needs ε₁ near −3.5 and a small ε₂.", "From 6.52 eV to 7.01 eV, ε₁ is negative for one polarisation and positive for another, and that is the widest of several such stretches. But to count as hyperbolic it has to be larger in size than ε₂ in both, and no such range is 0.05 eV wide. Within that stretch it comes nearest at 6.84 eV, where ε is −1.6 + 4.8i along a, 1.1 + 6.8i along b and −0.97 + 5.5i along c.", "The remaining notes are on the crystal's structure and ground state.", "Another structure of this formula, one from the Materials Project in space group Amm2, lies 46 meV per atom below the crystal."]}, "run_times": {"this_property": ["r²SCAN single point with independent-particle optics (12 atoms, 288 k-points, 144-point k-mesh for the optics, 191 bands, k·p interpolation between the k-points): 3.1 min on 4 vCPUs (Intel Xeon)."]}}